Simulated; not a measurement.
{"material": "amorphous Al₄₉Si₂₈Hf₂₃ oxynitride with 43% N", "nominal_atomic_percent": {"Al": 20.05, "Hf": 9.41, "N": 25.41, "O": 33.68, "Si": 11.45}, "how_its_cells_were_made": "The learned potential PET-MAD-S 1.6 cooled 6 melts of about 100 atoms (starting temperature 3700 to 4400 K) at 81 to 96 K/ps, with its pressure corrected to DFT's, to 45% of their starting temperature, and then to 300 K in a few ps. VASP, in r²SCAN+rVV10 without spin, then relaxed each glass's atoms and volume at 0 K. Springs kept the hot anions from pairing. So fast a quench leaves more disorder than a real glass has, and the composition may really crystallise or unmix.", "cell": "Number 5 of 6. One cell's values scatter about the glass's.", "atoms_in_the_cell": {"Al": 21, "Hf": 9, "N": 25, "O": 34, "Si": 11}, "structure": {"method": "A learned potential's quench, last relaxed in r²SCAN+rVV10 by our DFT code.", "cubic_cell_side_angstrom": 10.572, "positions_angstrom": {"Al": [[10.33, 9.34, 9.37], [8.14, 0.13, 0.57], [0.58, 10.48, 1.59], [4.89, 6.9, 9.66], [5.21, 9.48, 0.57], [3.35, 4.51, 9.06], [0.13, 0.16, 6.6], [2.29, 5.08, 6.32], [0.7, 5.48, 10.42], [0.05, 3.68, 2.41], [6.65, 2.82, 10.12], [2.58, 2.13, 7.54], [7.52, 3.83, 5.45], [9.81, 6.59, 2.19], [6.6, 5.55, 8.24], [2.69, 8.7, 3.36], [7.27, 8.8, 8.97], [2.04, 5.99, 3.5], [7.73, 7.32, 4.51], [8.86, 7.26, 7.25], [3.07, 9.23, 8.75]], "Hf": [[6.51, 6.17, 2.14], [2.46, 2.26, 4.55], [5.61, 1.77, 5.21], [9.34, 1.44, 3.99], [9.81, 5.5, 4.9], [2.26, 7.57, 0.53], [8.31, 1.34, 7.93], [3.53, 0.63, 2.27], [3.32, 10.23, 6.02]], "N": [[2.96, 4.67, 4.63], [0.36, 5.28, 3.19], [6.94, 9.49, 0.02], [4.44, 2.17, 3.41], [0.36, 6.98, 0.85], [2.48, 5.78, 10.0], [6.23, 3.09, 1.33], [5.18, 4.88, 3.1], [1.04, 1.88, 6.37], [6.45, 7.8, 3.38], [2.48, 6.84, 6.55], [2.85, 2.69, 9.58], [8.96, 0.34, 5.8], [6.17, 10.28, 5.0], [4.05, 8.46, 10.1], [9.35, 3.39, 5.17], [3.78, 1.74, 6.08], [4.01, 8.57, 4.76], [7.81, 8.17, 6.08], [3.26, 0.44, 8.27], [2.62, 0.22, 4.06], [8.2, 5.48, 7.27], [4.74, 9.63, 2.4], [9.57, 3.0, 7.92], [1.41, 9.44, 6.44]], "O": [[0.6, 4.63, 6.32], [0.69, 2.46, 3.5], [4.35, 0.58, 0.28], [7.92, 1.55, 9.97], [8.35, 5.79, 1.65], [9.02, 3.04, 2.21], [10.04, 0.14, 8.26], [1.7, 1.33, 1.14], [7.17, 10.13, 7.68], [3.37, 3.37, 1.46], [5.65, 3.91, 5.53], [2.88, 3.94, 7.45], [9.33, 7.26, 3.76], [4.99, 6.26, 5.73], [10.01, 5.25, 9.3], [9.02, 8.26, 8.73], [5.5, 6.31, 0.57], [1.97, 9.4, 1.8], [10.38, 7.1, 6.33], [4.14, 8.64, 7.3], [0.84, 3.78, 0.77], [7.12, 2.32, 6.58], [7.77, 5.46, 4.6], [6.42, 7.26, 8.69], [10.28, 0.05, 3.05], [1.45, 8.86, 9.44], [5.4, 2.21, 9.08], [1.45, 7.63, 4.31], [4.9, 5.32, 8.68], [7.23, 2.55, 3.92], [7.42, 4.21, 9.28], [7.83, 0.89, 2.16], [9.88, 10.16, 0.36], [2.95, 7.07, 2.44]], "Si": [[5.47, 9.07, 3.86], [3.98, 7.5, 6.11], [10.43, 3.14, 6.47], [7.55, 9.81, 6.03], [8.92, 4.46, 8.48], [4.81, 3.45, 2.3], [7.48, 2.5, 2.29], [4.06, 1.38, 9.45], [2.14, 2.79, 0.53], [4.69, 4.96, 4.71], [1.23, 7.84, 5.96]]}}, "density": {"method": "The volume that VASP's r²SCAN+rVV10 gave after the learned potential's quench.", "known_error": "It was 4% from the measured density (root mean square) in 45 oxide glasses and dense films.", "g_per_cm3": 4.74}, "thermal_conductivity": {"method": "Calculated by the harmonic theory of Allen and Feldman, in r²SCAN+rVV10 without spin, by our plane-wave PAW DFT code. That relaxed the cell's atoms again at its volume, to 0.003 eV/Å, and found its force constants by perturbation theory, at 500 eV and Γ. They were interpolated to 4×4×4 wavevectors, with the long-ranged forces of the Born charges. A mode's diffusivity sums its couplings to the others by the heat flux, and we gave that sum's delta function a Gaussian's standard deviation of 1.5 meV, which is four spacings of the lower half of the modes. The modes have Bose–Einstein statistics, and the structure is frozen at every temperature. Anharmonicity, the long free paths of sound waves, any electrons' heat and a film's interfaces are left out.", "known_error": "It usually reads low, and it failed its check on films. For about 55 bulk oxide glasses at room temperature, it gave a median 0.8 of the measured value, and 0.65 to 1.1 for eight in ten. About a quarter of those were measured as diffusivities, which we multiplied by our own heat capacities. For 19 oxide and nitride films the median was 0.8 too, but that range was 0.5 to 1.6, and it predicted the changes between one laboratory's films no better than assuming none. In–Zn and In–Ga–Zn oxides read 0.45 to 0.75, and no oxide of Hf or Zr could be checked. Other temperatures are nearly unchecked, and the cold values can be much lower still, as Si₃N₄'s was at 100 K.", "at_300_k_w_per_m_k": 0.901, "along_x_y_and_z_at_300_k_w_per_m_k": [1.04, 0.864, 0.803], "by_temperature_w_per_m_k": {"100 K": 0.348, "150 K": 0.541, "200 K": 0.695, "250 K": 0.812, "300 K": 0.901, "400 K": 1.02, "500 K": 1.09, "600 K": 1.13}}, "dielectric_response": {"method": "Perturbation theory in r²SCAN+rVV10 by our DFT code, on a shifted 2×2×2 mesh, with the ions' part from the harmonic modes at Γ. One soft mode can dominate that part in a cell.", "known_error": "These weren't themselves checked against measurements. In 356 oxide cells both constants were a median 2% above those of a method in VASP, whose static constant erred by about 25% against measured oxides. That one was 1.6 to 1.8 times too high for five of nine films with much La or Zr, and only 0.4 to 0.6 of the four highest measured constants, those of Nb₂O₅, SrTa₂O₆, LaLuO₃ and a bismuth borate.", "electronic_dielectric_constant": 3.77, "static_dielectric_constant": 10.2, "mean_born_charges_e": {"Al": 2.81, "Hf": 4.34, "N": -2.49, "O": -2.1, "Si": 3.21}}, "run_times": ["r²SCAN+rVV10 relaxation, perturbation theory with a field and Allen–Feldman sums in our DFT code (100 atoms): 525 s on 16 vCPUs (AMD EPYC)."]}